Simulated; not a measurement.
{"formula": "Ca2TeO5", "space_group": "C2/c", "property": "infrared spectrum", "method": {"name": "r²SCAN, from the harmonic vibrations at Γ and the Born charges", "program": "dft", "known_error": "In our tests of r²SCAN on 200 measured infrared and Raman lines of 41 crystals, half of the frequencies were within 1.6% and nine in ten within 7%, soft ones worst, but no intensity was compared with a measurement."}, "notes": ["By symmetry, the optical modes are 10Ag + 11Bg, seen in Raman spectra alone; and 12Au + 12Bu, seen in infrared spectra alone.", "Only a few kinds of bond are examined in naming a mode's motion, so it may also stretch others.", "The lines are at their harmonic, transverse frequencies. Stability away from Γ wasn't calculated. Intensities are areas, averaged over directions and for a mole of the formula as it's written. A relative one has the largest as 100, and is null where symmetry forbids the line. Brackets give the direction of the field that is absorbed. Only the main shares of the kinetic energy are given.", "The values leave out spin–orbit coupling.", "The remaining notes are on the crystal's structure and ground state.", "The gap in r²SCAN is typically 20 to 30% too narrow, by our tests."], "structure": {"cell": {"a": 11.067, "b": 5.427, "c": 7.504, "beta": 109.69}, "sites": [["Ca", "8f", 0.173, 0.4729, 0.3352], ["Te", "4a", 0, 0, 0], ["O", "4e", 0, 0.1249, 0.25], ["O", "8f", 0.1311, 0.2331, 0.0279], ["O", "8f", 0.1338, 0.2392, 0.6007]], "relaxed_in": "r²SCAN", "starting_structure": "a calculated one from the Alexandria database"}, "values": {"infrared_active_lines": 24, "strongest_line_cm-1": 296, "its_intensity_km_per_mol": 983, "total_intensity_km_per_mol": 5413, "highest_polar_longitudinal_frequency_cm-1": 786, "lines": [{"frequency_cm-1": 130, "symmetry": "Au (∥ b)", "relative_intensity": 0, "raman_active": false, "kinetic_energy": "Te 44%, O 31%, Ca 24%"}, {"frequency_cm-1": 135, "symmetry": "Bu (⊥ b)", "relative_intensity": 4, "raman_active": false, "kinetic_energy": "Te 45%, O 31%, Ca 24%"}, {"frequency_cm-1": 140, "symmetry": "Ag", "relative_intensity": null, "raman_active": true, "kinetic_energy": "O 53%, Ca 47%"}, {"frequency_cm-1": 150, "symmetry": "Bg", "relative_intensity": null, "raman_active": true, "kinetic_energy": "O 96%"}, {"frequency_cm-1": 163, "symmetry": "Bg", "relative_intensity": null, "raman_active": true, "kinetic_energy": "Ca 78%, O 22%"}, {"frequency_cm-1": 184, "symmetry": "Ag", "relative_intensity": null, "raman_active": true, "kinetic_energy": "Ca 72%, O 28%"}, {"frequency_cm-1": 185, "symmetry": "Bu (⊥ b)", "relative_intensity": 10, "raman_active": false, "kinetic_energy": "Ca 66%, Te 23%"}, {"frequency_cm-1": 187, "symmetry": "Au (∥ b)", "relative_intensity": 13, "raman_active": false, "kinetic_energy": "Ca 72%, Te 15%"}, {"frequency_cm-1": 192, "symmetry": "Bu (⊥ b)", "relative_intensity": 3, "raman_active": false, "kinetic_energy": "Ca 53%, Te 32%"}, {"frequency_cm-1": 205, "symmetry": "Ag", "relative_intensity": null, "raman_active": true, "kinetic_energy": "Ca 75%, O 25%"}, {"frequency_cm-1": 212, "symmetry": "Au (∥ b)", "relative_intensity": 24, "raman_active": false, "kinetic_energy": "Ca 61%, O 24%"}, {"frequency_cm-1": 217, "symmetry": "Bg", "relative_intensity": null, "raman_active": true, "kinetic_energy": "O 63%, Ca 37%"}, {"frequency_cm-1": 228, "symmetry": "Au (∥ b)", "relative_intensity": 0, "raman_active": false, "kinetic_energy": "Te 41%, O 32%, Ca 26%"}, {"frequency_cm-1": 238, "symmetry": "Ag", "relative_intensity": null, "raman_active": true, "kinetic_energy": "O 82%, Ca 18%"}, {"frequency_cm-1": 240, "symmetry": "Bu (⊥ b)", "relative_intensity": 29, "raman_active": false, "kinetic_energy": "Ca 65%, O 21%"}, {"frequency_cm-1": 247, "symmetry": "Bg", "relative_intensity": null, "raman_active": true, "kinetic_energy": "Ca 76%, O 24%"}, {"frequency_cm-1": 273, "symmetry": "Au (∥ b)", "relative_intensity": 1, "raman_active": false, "kinetic_energy": "Te 41%, Ca 31%, O 28%"}, {"frequency_cm-1": 281, "symmetry": "Ag", "relative_intensity": null, "raman_active": true, "kinetic_energy": "Ca 81%, O 19%"}, {"frequency_cm-1": 281, "symmetry": "Bg", "relative_intensity": null, "raman_active": true, "kinetic_energy": "Ca 64%, O 36%"}, {"frequency_cm-1": 285, "symmetry": "Bu (⊥ b)", "relative_intensity": 19, "raman_active": false, "kinetic_energy": "O 90%"}, {"frequency_cm-1": 296, "symmetry": "Bu (⊥ b)", "relative_intensity": 100, "raman_active": false, "kinetic_energy": "O 61%, Te 25%"}, {"frequency_cm-1": 298, "symmetry": "Au (∥ b)", "relative_intensity": 3, "raman_active": false, "kinetic_energy": "O 82%"}, {"frequency_cm-1": 312, "symmetry": "Bg", "relative_intensity": null, "raman_active": true, "kinetic_energy": "O 70%, Ca 30%"}, {"frequency_cm-1": 320, "symmetry": "Ag", "relative_intensity": null, "raman_active": true, "kinetic_energy": "O 94%"}, {"frequency_cm-1": 335, "symmetry": "Au (∥ b)", "relative_intensity": 13, "raman_active": false, "kinetic_energy": "O 65%, Ca 29%"}, {"frequency_cm-1": 341, "symmetry": "Bu (⊥ b)", "relative_intensity": 21, "raman_active": false, "kinetic_energy": "O 95%"}, {"frequency_cm-1": 379, "symmetry": "Bu (⊥ b)", "relative_intensity": 14, "raman_active": false, "kinetic_energy": "O 72%, Te 16%"}, {"frequency_cm-1": 419, "symmetry": "Bu (⊥ b)", "relative_intensity": 64, "raman_active": false, "kinetic_energy": "O 73%, Te 27%"}, {"frequency_cm-1": 425, "symmetry": "Bg", "relative_intensity": null, "raman_active": true, "kinetic_energy": "O 93%"}, {"frequency_cm-1": 426, "symmetry": "Au (∥ b)", "relative_intensity": 0, "raman_active": false, "kinetic_energy": "O 63%, Te 28%"}, {"frequency_cm-1": 436, "symmetry": "Au (∥ b)", "relative_intensity": 35, "raman_active": false, "kinetic_energy": "O 85%"}, {"frequency_cm-1": 446, "symmetry": "Ag", "relative_intensity": null, "raman_active": true, "kinetic_energy": "O 100%"}, {"frequency_cm-1": 469, "symmetry": "Ag", "relative_intensity": null, "raman_active": true, "kinetic_energy": "O 99%"}, {"frequency_cm-1": 469, "symmetry": "Bg", "relative_intensity": null, "raman_active": true, "kinetic_energy": "O 98%"}, {"frequency_cm-1": 484, "symmetry": "Au (∥ b)", "relative_intensity": 14, "raman_active": false, "kinetic_energy": "O 70%, Te 26%"}, {"frequency_cm-1": 604, "symmetry": "Bg", "relative_intensity": null, "raman_active": true, "kinetic_energy": "O 100%", "motion": "stretches Te–O"}, {"frequency_cm-1": 610, "symmetry": "Ag", "relative_intensity": null, "raman_active": true, "kinetic_energy": "O 99%", "motion": "stretches Te–O"}, {"frequency_cm-1": 620, "symmetry": "Bu (⊥ b)", "relative_intensity": 44, "raman_active": false, "kinetic_energy": "O 89%", "motion": "stretches Te–O"}, {"frequency_cm-1": 648, "symmetry": "Au (∥ b)", "relative_intensity": 58, "raman_active": false, "kinetic_energy": "O 89%", "motion": "stretches Te–O"}, {"frequency_cm-1": 673, "symmetry": "Bg", "relative_intensity": null, "raman_active": true, "kinetic_energy": "O 99%", "motion": "stretches Te–O"}, {"frequency_cm-1": 682, "symmetry": "Bu (⊥ b)", "relative_intensity": 30, "raman_active": false, "kinetic_energy": "O 96%", "motion": "stretches Te–O"}, {"frequency_cm-1": 713, "symmetry": "Au (∥ b)", "relative_intensity": 13, "raman_active": false, "kinetic_energy": "O 88%", "motion": "stretches Te–O"}, {"frequency_cm-1": 723, "symmetry": "Bu (⊥ b)", "relative_intensity": 38, "raman_active": false, "kinetic_energy": "O 89%", "motion": "stretches Te–O"}, {"frequency_cm-1": 746, "symmetry": "Ag", "relative_intensity": null, "raman_active": true, "kinetic_energy": "O 100%", "motion": "stretches Te–O"}, {"frequency_cm-1": 775, "symmetry": "Bg", "relative_intensity": null, "raman_active": true, "kinetic_energy": "O 99%", "motion": "stretches Te–O"}]}, "ground_state": {"method": "r²SCAN", "program": "dft", "energy_above_hull_meV_per_atom": 8, "magnetic_order": "none"}, "notes_on_the_results": {"notes": ["The Born charges, as means over directions and each element's atoms, are 2.45 for Ca, 5.05 for Te and −1.99 for O. A line's dipole needn't follow from the mean Born charges, since their principal values run from −3.52 to −1.28 for O.", "The remaining notes are on the crystal's structure and ground state.", "Another structure of this formula, one built by analogy with a form of Ca₂UO₅, in space group P2_1/c, lies 6 meV per atom below the crystal."]}, "run_times": {"this_property": ["r²SCAN DFPT Γ-point phonons, permittivity and Born charges with their ground state (16 atoms, 50 k-points, further k-points of its own for the field's response): 36 s on 16 vCPUs (AMD EPYC)."]}}